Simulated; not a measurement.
{"formula": "CdGaAsS", "space_group": "R3m", "property": "self-trapping of a carrier as a small polaron", "of": {"carrier": "hole"}, "method": {"name": "r²SCAN supercell at one k-point, searched from several distortions in PBEsol, with the carrier's self-interaction avoided by taking its energy from an orbital of the distorted, neutral cell and its forces from a run with a twentieth of it, and corrected for the cell's size", "program": "VASP 6.6.1, with our DFT code for the permittivities, and pydefect 0.10.1 for the correction", "known_error": "In 34 cases in oxides and halides, of which only three were free holes, it agreed with measurement on whether a carrier traps itself."}, "notes": ["A starting distortion around a single atom was calculated for As, Ga and S, and for no other element."], "structure": {"cell": {"a": 4.05, "c": 20.212}, "sites": [["Cd", "3a", 0, 0, 0], ["Ga", "3a", 0, 0, 0.4996], ["As", "3a", 0, 0, 0.8709], ["S", "3a", 0, 0, 0.3844]], "relaxed_in": "r²SCAN", "starting_structure": "a calculated one, made by putting other elements into a structure from the Materials Project or the Crystallography Open Database and relaxing it with the learned potential PET-OMat"}, "values": {"trapping_energy_eV": 0.0}, "ground_state": {"method": "r²SCAN", "program": "our DFT code", "energy_above_hull_meV_per_atom": 12, "magnetic_order": "none"}, "notes_on_the_results": {"notes": ["The supercell has 48 atoms, and its images lie 10.8 Å apart. In that cell, at one mean-value k-point, away from Γ, VASP relaxed four starting distortions with PBEsol, in which none bound the hole, and then the likeliest of them with r²SCAN. In r²SCAN, at that k-point, the undistorted cell's highest filled orbital is 52% on As, 23% on S, 19% on Ga and 6% on Cd, counting only what lies within spheres about the atoms.", "No self-trapped hole was found. Held on a single As (one with 1 Cd and 3 Ga neighbours), it costs 0.67 eV more than a free hole at the valence-band top, and is on the verge of spreading out. So the trapping energy is given as 0. A large polaron, wider than the cell, isn't ruled out.", "The remaining notes are on the crystal's structure and ground state.", "At its size, the gap in r²SCAN is typically 20 to 40% too narrow, by our tests, and can be under half the real one."]}, "run_times": {"this_property": ["Our DFT code, r²SCAN single point (4 atoms, 108 k-points): 4 s on 4 vCPUs (AMD EPYC 9R45).", "Our DFT code, r²SCAN DFPT Γ-point phonons, permittivity and Born charges with their ground state (4 atoms, 256 k-points, further k-points of its own for the field's response): 25 s on 16 vCPUs (AMD EPYC).", "pydefect, finite-size charge corrections: 2 s on 4 vCPUs (AMD EPYC)."]}}